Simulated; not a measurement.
{"reaction": "YCp2(NEt2) → YCp2 + NEt2", "what": "Loss of NEt2 from bis(cyclopentadienyl)(diethylamido)yttrium as a radical, in the gas", "ligands": {"Cp": "cyclopentadienyl", "NEt2": "diethylamido"}, "about": "Each species is calculated as one uncharged molecule in vacuum, in its lowest form found, whatever its form in a real solid, liquid or vapour. Molecules are chosen to fill series, and some have never been made.", "series": ["Loss of NEt2 from MCp2(NEt2) as a radical, in the gas", "Loss of X from YCp2X as a radical, in the gas", "Loss of NEt2 from Y(NEt2)Z2 as a radical, in the gas"], "method": {"program": "The DFT code, in Gaussian basis sets, with all electrons and scalar relativity (X2C).", "structures": "Shapes, conformers and spins were searched with the learned potential OrbMol-v2. The lowest few of each spin were then relaxed in PBE0-D3(BJ), which also gave the harmonic vibrations. That used x2c-TZVPPall on C and H, and the energies' basis on other atoms.", "energies": "Single points on those structures, each with a search for lower electronic states, in x2c-TZVPPall (quadruple zeta from K on) with added diffuse functions, and with no counterpoise correction. Open shells are unrestricted, and so is a singlet where that lowers it. Each species has the spin that is lowest in ωB97M-V, which is the main method. ωB97M(2) is a double hybrid. Its second-order term can fail badly for a partly filled d shell, above all in the first row.", "CCSD(T)": "On restricted Hartree–Fock orbitals, in x2c-TZVPPall, plus MP2's change on going to x2c-QZVPPall with added diffuse functions. Hf to Hg instead have cc-pwCVTZ-PP and cc-pwCVQZ-PP, with core potentials. The valence is correlated, with any shells just under it, and the rest is frozen. It isn't extrapolated to a complete basis.", "thermal_terms": "An ideal gas at 1 bar, of rigid rotors with PBE0-D3(BJ)'s unscaled harmonic vibrations. The entropy of modes under about 100 cm⁻¹ is damped by Grimme's formula. Only one conformer counts, so entropies and free energies of floppy molecules are rough. All the methods share these terms, and the spin–orbit shift.", "charges_and_bond_orders": "Intrinsic charges and spin populations come from the DFT code's own form of intrinsic atomic orbitals, and bond orders are Wiberg–Mayer indices in similar orbitals.", "spin_orbit_coupling": "Its shift is that of self-consistent two-component PBE0, in a triple-zeta basis with spin–orbit core potentials on heavy atoms. A light degenerate radical has its first-order lowering instead, and a free F, Cl or Br atom has its hydride's shift plus that lowering (an atom's from the DFT code's built-in PBE atom)."}, "check_against_measurements": "This reaction counts as unchecked, as the check had too few cases like it. On 30 measured transition metals' bond enthalpies (nearly all to F, Cl or methyl, and none of them to Zr or Hf), ωB97M-V is off by a mean of 18 kJ/mol (4.8%), and passes the marks that were set beforehand.", "check_of_the_search": "Of 139 random reactions that were searched again, with 2.5 times the effort and other random starts, 0 of 263 species and 2 of 32 saddles came out over 4 kJ/mol lower. The largest fall in a barrier was 41 kJ/mol (13%). The reaction enthalpies moved by a mean of 0.1 kJ/mol (0.04%). That leaves out 1 whose repeat hadn't ended.", "doubts": ["Some of these results are doubtful; see the notes after them."], "products_less_reactants": {"enthalpy_at_298_K_kJ_per_mol": {"ωB97M-V": 354.3, "PBE0-D3(BJ)": 332.5, "r²SCAN-D4": 325.1, "ωB97M(2)": 346.3, "CCSD(T)": 355.9}, "agreement": "The 5 values agree on its sign. They span 31 kJ/mol, or 9% of ωB97M-V's.", "its_parts_kJ_per_mol": {"ωB97M-V electronic energy": 361.3, "spin–orbit shift": 0.0, "PBE0-D3(BJ) zero-point energy": -6.6, "heating to 298 K": -0.5}, "PBE0-D3(BJ)_entropy_at_298_K_J_per_mol_K": 193, "ωB97M-V_Gibbs_energy_at_1_bar_kJ_per_mol": {"298 K": 297, "500 K": 255, "700 K": 215}, "D3(BJ)_dispersion's_part_of_PBE0's_value_kJ_per_mol": 31.0}, "the_broken_bond_in_PBE0-D3(BJ)": {"ligand": "NEt2", "distances_Å": {"Y–N": 2.178}, "bond_order": 0.79, "relaxed_force_constant_N_per_m": 197, "ligand's_intrinsic_charge_e": -0.4, "ligand's_Bader_charge_e": -0.71, "electronic_energy_to_part_the_unrelaxed_fragments_kJ_per_mol": 349, "their_relaxation_afterwards_kJ_per_mol": {"the rest": -6, "the ligand": -4}}, "ceilings_on_the_rate": {"method": "A rough ceiling, as no path was searched: the equilibrium constant, times the rate at which the two products would rejoin if every collision of hard spheres 5 Å across did so, and at most kT/h. A barrier to rejoining, a change of spin or the need to line up makes the real rate lower, perhaps by powers of ten. It's the forward rate alone, in the high-pressure limit, so a small molecule at a reactor's pressure can be far slower, and a surface far faster. The rates aren't checked against measurements, and an error of 10 kJ/mol changes one 8-fold at 300 °C. The methods share their entropies, whose error can be tenfold too, and isn't in the spread.", "200 °C": {"log10_of_the_rate_per_s": {"ωB97M-V": -19.1, "PBE0-D3(BJ)": -16.7, "r²SCAN-D4": -15.9, "ωB97M(2)": -18.2, "CCSD(T)": -19.3}, "spread_across_methods_in_powers_of_ten": 3.4, "in_ωB97M-V": {"set_by": "the products' parting", "ΔH_kJ_per_mol": 352, "log10_of_the_prefactor_of_exp(−ΔH/RT)_per_s": 19.8}}, "300 °C": {"log10_of_the_rate_per_s": {"ωB97M-V": -12.3, "PBE0-D3(BJ)": -10.3, "r²SCAN-D4": -9.6, "ωB97M(2)": -11.5, "CCSD(T)": -12.4}, "spread_across_methods_in_powers_of_ten": 2.8, "in_ωB97M-V": {"set_by": "the products' parting", "ΔH_kJ_per_mol": 351, "log10_of_the_prefactor_of_exp(−ΔH/RT)_per_s": 19.7}}, "400 °C": {"log10_of_the_rate_per_s": {"ωB97M-V": -7.5, "PBE0-D3(BJ)": -5.8, "r²SCAN-D4": -5.2, "ωB97M(2)": -6.8, "CCSD(T)": -7.6}, "spread_across_methods_in_powers_of_ten": 2.4, "in_ωB97M-V": {"set_by": "the products' parting", "ΔH_kJ_per_mol": 350, "log10_of_the_prefactor_of_exp(−ΔH/RT)_per_s": 19.7}}}, "species": [{"species": "YCp2(NEt2)", "name": "bis(cyclopentadienyl)(diethylamido)yttrium", "formula": "C14H20NY", "spin": "singlet", "starts_relaxed": {"by the learned potential": 56, "by DFT, until clearly higher": 2}, "in_PBE0-D3(BJ)": {"bonds_to_the_centre": [{"ligand": "Cp", "count": 2, "binds": "by 5 of its 5 possible donor atoms", "distances_Å": {"Y–C": [2.646, 2.651, 2.654, 2.658, 2.676]}, "sum_of_those_bonds'_orders": 0.97, "ligand's_intrinsic_charge_e": -0.43}, {"ligand": "NEt2", "count": 1, "distances_Å": {"Y–N": 2.178}, "bond_order": 0.79, "relaxed_force_constant_N_per_m": 197, "ligand's_intrinsic_charge_e": -0.4}], "angles_degrees": {"Cp–Y–Cp": [127], "Cp–Y–N": [115, 117]}, "centre's_charge_e": {"intrinsic": 1.26, "Bader": 2.01}, "dipole_moment_D": 0.55, "highest_filled_level_eV": -5.06, "orbital_gap_eV": 4.08, "zero_point_energy_kJ_per_mol": 798.1, "entropy_at_298_K_J_per_mol_K": 569, "strongest_harmonic_infrared_bands_[cm⁻¹,km/mol]": [[793, 440], [1212, 123], [1226, 110], [2906, 212], [2916, 308]], "atoms_Å": "Y 0.000 0.000 0.000; C -0.023 -1.409 -2.246; C 0.579 -0.183 -2.575; C -0.407 0.828 -2.493; C -1.619 0.221 -2.119; C -1.381 -1.158 -1.949; H 0.473 -2.367 -2.209; H 1.611 -0.043 -2.863; H -0.260 1.877 -2.709; H -2.564 0.723 -1.976; H -2.121 -1.899 -1.682; C -0.040 2.434 1.022; C 0.156 1.574 2.126; C -1.022 0.830 2.305; C -1.954 1.236 1.319; C -1.351 2.238 0.540; H 0.673 3.153 0.642; H 1.055 1.486 2.715; H -1.192 0.095 3.078; H -2.964 0.866 1.209; H -1.804 2.756 -0.291; C -0.185 -2.746 1.307; C 1.301 -2.452 1.434; N 1.625 -1.205 0.808; C 3.016 -0.883 0.893; C 3.314 0.436 0.204; H -0.788 -1.956 1.779; H -0.467 -3.673 1.805; H -0.479 -2.848 0.257; H 1.572 -2.453 2.506; H 1.864 -3.293 0.989; H 3.352 -0.819 1.945; H 3.641 -1.673 0.436; H 2.758 1.256 0.670; H 3.045 0.389 -0.856; H 4.373 0.694 0.259"}}, {"species": "YCp2", "name": "bis(cyclopentadienyl)yttrium", "formula": "C10H10Y", "spin": "doublet", "⟨S²⟩_in_ωB97M-V": 0.751, "starts_relaxed": {"by the learned potential": 32, "by DFT, until clearly higher": 3}, "in_PBE0-D3(BJ)": {"bonds_to_the_centre": [{"ligand": "Cp", "count": 2, "binds": "by 5 of its 5 possible donor atoms", "distances_Å": {"Y–C": [2.611, 2.612, 2.614, 2.622, 2.627]}, "sum_of_those_bonds'_orders": 1.11, "ligand's_intrinsic_charge_e": -0.4}], "angles_degrees": {"Cp–Y–Cp": [136]}, "centre's_charge_e": {"intrinsic": 0.79, "Bader": 1.38}, "centre's_intrinsic_spin_population": 0.97, "dipole_moment_D": 0.14, "highest_filled_level_eV": -3.43, "orbital_gap_eV": 1.95, "zero_point_energy_kJ_per_mol": 439.0, "entropy_at_298_K_J_per_mol_K": 425, "strongest_harmonic_infrared_bands_[cm⁻¹,km/mol]": [[788, 168], [795, 180], [851, 52], [1038, 49], [3229, 101]], "atoms_Å": "Y 0.000 0.000 0.000; C 0.299 0.209 -2.585; C 0.656 -1.117 -2.268; C 1.850 -1.074 -1.516; C 2.226 0.276 -1.367; C 1.263 1.071 -2.023; H -0.562 0.514 -3.163; H 0.127 -2.008 -2.573; H 2.388 -1.929 -1.133; H 3.102 0.641 -0.851; H 1.276 2.148 -2.100; C -2.515 0.608 -0.362; C -2.476 -0.087 0.864; C -1.775 0.711 1.792; C -1.385 1.902 1.142; C -1.846 1.837 -0.189; H -2.990 0.266 -1.269; H -2.919 -1.052 1.060; H -1.582 0.462 2.825; H -0.852 2.728 1.589; H -1.716 2.599 -0.943"}}, {"species": "NEt2", "name": "diethylaminyl radical", "formula": "C4H10N", "smiles": "CC[N]CC", "spin": "doublet", "⟨S²⟩_in_ωB97M-V": 0.754}], "notes_on_the_results": {"doubts": ["The DFT code warned of YCp2 in CCSD(T) (large singles), so that method's value is less sure."]}, "run_times": ["search over shapes, conformers and spins, with the learned potential OrbMol-v2, 3 runs (15 to 36 atoms): 29 to 552 s each on 4 vCPUs (AMD EPYC).", "PBE0-D3(BJ) relaxations and vibrations, in the DFT code (36 atoms): 790 s on 16 vCPUs (AMD EPYC).", "single points in four functionals, with PBE0's charges and bond orders, in the DFT code (36 atoms): 442 s on 16 vCPUs (AMD EPYC).", "PBE0-D3(BJ) relaxations and vibrations, in the DFT code (21 atoms): 814 s on 8 vCPUs (AMD EPYC).", "single points in four functionals, with PBE0's charges and bond orders, in the DFT code (21 atoms): 491 s on 8 vCPUs (AMD EPYC).", "PBE0-D3(BJ) relaxations and vibrations, in the DFT code (15 atoms): 48 s on 4 vCPUs (AMD EPYC).", "single points in four functionals, with PBE0's charges and bond orders, in the DFT code (15 atoms): 64 s on 4 vCPUs (AMD EPYC).", "PBE0 single points without and with spin–orbit coupling, in the DFT code (36 atoms): 52 s on 16 vCPUs (AMD EPYC).", "CCSD(T) in a triple-zeta basis, and MP2 in a quadruple-zeta one, in the DFT code, 2 runs (21 to 36 atoms): 99 to 146 s each on one H200.", "PBE0 single points without and with spin–orbit coupling, in the DFT code (21 atoms): 301 s on 8 vCPUs (AMD EPYC).", "PBE0 single points without and with spin–orbit coupling, in the DFT code (15 atoms): 57 s on 4 vCPUs (AMD EPYC).", "CCSD(T) in a triple-zeta basis, and MP2 in a quadruple-zeta one, in the DFT code (15 atoms): 129 s on 16 vCPUs (AMD EPYC).", "PBE0-D3(BJ) single points of the two unrelaxed fragments, in the DFT code (21 atoms): 21 s on 16 vCPUs (AMD EPYC)."]}